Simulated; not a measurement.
{"step": "AlCl3* → AlCl2* + Cl*", "covered_by": "Cl*, 6 in the cell, or 5.9 a nm²", "face": "RhAl(110)", "about": "Part of a network of reactions for the thermal atomic layer deposition of RhAl on itself. The slab was cut from the crystal at rev-vdW-DF2's lattice (a = 2.990 Å), and is 6.4 Å thick, with its lowest 50% of atoms held and Al and Rh outermost. In rev-vdW-DF2 it had the lowest surface energy of 8 endings of 5 low-index faces that aren't polar, each in its smallest cell, at chemical potentials midway between those of the film's equilibria with its two neighbouring solids. In rev-vdW-DF2's tests of this slab with Cl, CO and an adatom, a finer k-mesh than the energies' moved an energy of adsorption by up to 0.04 eV (2.3%), a wider cell (where the site was the same) by 0.009 eV (0.5%), and more held layers by 0.06 eV (3.7%), where the percentages are of those energies' mean size.", "method": "Plane-wave PAW DFT in our DFT code. rev-vdW-DF2 made the structures and vibrations, from starts that learned potentials proposed, and r²SCAN+rVV10, optB88-vdW and RPBE are single points on those structures. optB88-vdW is close kin to rev-vdW-DF2, so their agreement shows little. RPBE has no dispersion, so it binds large fragments too weakly, to the slab and to each other. A star marks what is adsorbed. Energies are electronic, with no zero-point energy unless they say so. PET-MAD ran with D3 dispersion. The slab is Al32Rh32, with its lowest 32 atoms held, in a cell of 1.01 nm² by 22.5 Å, with a dipole correction. Its k-mesh is 2×2 shifted for structures and 3×3 for energies, which are extrapolated from a Gaussian smearing of 0.2 eV. Each energy had a search for lower electronic states. rev-vdW-DF2's also tested for a magnet, and the other methods have spin only where it found one. In a bond or a structure the slab's atoms are marked (s) and the layer's (l), and z is from the slab's highest atom under the layer alone. Atoms count as bonded within 1.22 times the sum of their covalent radii plus 0.1 Å, and hollows of different stacking aren't told apart. Wavenumbers are with the slab held still, so by the reduced mass the stretch of a bond to one of its atoms is too low, by up to about half where that atom is much the lighter. The layer is held still too, so the stretch of a heavy atom's bond to one of its light atoms can be several times too low. The layer's copies are spectators, and whatever the equation names is added to them. Every structure has that same count, which stay whole on the slab but are arranged anew, and its energy is taken against the layer alone, as its own search arranged it, which needn't be the lowest way. What is added can squeeze the spectators into the rest of a small cell, which can cost more than on a wide face at this coverage. Only a metal atom that is added, bare or in a complex, may bond to spectators, and not if one of its ligands is their like. Any other bond to one counts as another species, and so as another step. Whether such a layer would form, or last at a process's temperature, isn't tested here. Each reactant and product is at its lowest found, in a cell of its own with the whole layer. But AlCl3* was sought by landing the free molecule, so a lower form may lie behind a barrier. A path may pass through such a form, and the values still count from the given one.", "the_layer_alone_in_rev-vdW-DF2": {"copies_by_their_bonds": {"Cl to 1 Al and 1 Rh": 4, "Cl to 1 Al and 2 Rh": 2}}, "search": "The learned potential PET-MAD began 18 scans and 40 guesses with the bonds half made, tried tops in 64 further arrangements of the spectators, and refined the lowest. DFT tried 3 of its lowest paths, and a lower one may exist. Moves between sites, of the spectators too, are taken to be faster than the step.", "known_errors": ["Against 15 barriers of small molecules on Ru, Rh, Ir and NiAl, derived from measurements (three are those of functionals that match molecular beams, one of them RPBE), the mean absolute error was 0.41 eV (46% of the mean size) in rev-vdW-DF2, 0.50 (55%) in r²SCAN+rVV10, 0.35 (39%) in optB88-vdW and 0.16 (18%) in RPBE. On average rev-vdW-DF2 put the 7 from the gas 0.56 eV (77%) too low, the 5 splittings on the surface 0.29 eV (31%) too low and the 3 recombinations 0.28 eV (22%) too high. In rev-vdW-DF2, 29 differences between them of over 0.2 eV (0.87 on average) were 58% off, and 86% had the right sign. So rev-vdW-DF2 missed our pass mark (0.2 eV and 25%, with differences under 50% off and 85% right in sign). RPBE met it. Trends between faces are barely tested. No measured case had a halogen, a precursor or a large ligand, or was on Mo or a silicide.", "In all 26 whole reactions that were checked against tabulated enthalpies (of metal halides, carbonyls and RuO₄), all four methods put the way from the gaseous precursor to the film too far uphill, by a mean 1.6 to 1.9 eV a molecule (47% to 57% of the mean size). Their spread doesn't show this error, and how it's shared among the steps is unknown.", "That check is of clean faces. Among spectators only two values were checked, water's binding among O on Ru and CO's barrier to burning among O on Rh (with 0.44 of a layer, against the measured 0.5), and the mean absolute error was 0.18 eV (20% of the mean size) in rev-vdW-DF2, 0.33 (37%) in r²SCAN+rVV10, 0.18 (21%) in optB88-vdW and 0.27 (30%) in RPBE. These are too few for a pass.", "A lower arrangement may exist. A fragment that is no step's reactant has seldom had such a start.", "Of 161 random states and tops on covered faces, a search twice as long from another seed found one lower by over 0.1 eV for 29 (18%), by 1.12 eV at most, and only a higher one for 25. It found one for 1 of the 2 that had none.", "In 14 random cases with no spin in the narrower cells, VASP's r²SCAN+rVV10 gave the saddles' heights over their two ends within 0.008 eV of this program's on average (1.0% of their mean size), and 0.04 eV at worst."], "outcome": "The top is a saddle that was converged on DFT's forces, with a negative curvature along its mode. DFT relaxations from its two sides gave the structures before and after it. Those could stop at 0.05 eV/Å, so either may be a shelf and no true minimum.", "top_above_the_reactants_eV": {"covered": {"rev-vdW-DF2": 0.48, "r²SCAN+rVV10": 0.56, "optB88-vdW": 0.5, "RPBE": 0.5, "range": "0.08 eV, 16% of their mean size (0.08 eV without RPBE)"}, "clean": {"rev-vdW-DF2": -0.01, "r²SCAN+rVV10": -0.07, "optB88-vdW": 0.02, "RPBE": 0.06}}, "top_above_the_free_molecule_eV": {"covered": {"rev-vdW-DF2": -0.6, "r²SCAN+rVV10": -0.59, "optB88-vdW": -0.62, "RPBE": 1.01, "range": "1.63 eV, 231% of their mean size (0.03 eV without RPBE)", "signs": "differ, but only by RPBE's"}, "clean": {"rev-vdW-DF2": -1.95, "r²SCAN+rVV10": -2.21, "optB88-vdW": -1.92, "RPBE": -0.89}}, "rise_of_the_top_from_the_clean_face_eV": {"rev-vdW-DF2": 1.36, "r²SCAN+rVV10": 1.63, "optB88-vdW": 1.3, "RPBE": 1.9, "range": "0.60 eV, 39% of their mean size (0.33 eV without RPBE)", "signs": "agree"}, "rates": {"about": "By transition-state theory, at kT/h over the highest in free energy of the top and the two sides, with no tunnelling, diffusion or count of equivalent paths. Where two fragments meet, a constant is per site, and is to be multiplied by both coverages. The adsorbate's atoms vibrate harmonically on a rigid slab, with imaginary modes and those under 50 cm⁻¹ raised to that, which understates the entropy of what is loosely bound. They leave out the layer's own vibrations and the entropy of its arrangements. The products apart have no energy here, so no rise to them is counted.", "°C": [200, 300, 400], "forward": {"rev-vdW-DF2_zero_point_change_to_the_top_eV": -0.02, "rev-vdW-DF2_prefactor_over_the_top_at_300_°C_per_s": "5.4e+12", "log10_rate_constant_per_s": {"rev-vdW-DF2": [7.8, 8.7, 9.3], "r²SCAN+rVV10": [6.9, 7.9, 8.7], "optB88-vdW": [7.5, 8.4, 9.1], "RPBE": [7.6, 8.5, 9.2], "range": [0.9, 0.8, 0.6], "range_without_RPBE": [0.9, 0.8, 0.6]}}, "from_the_gas": {"about": "Of an ideal gas that is trapped at every collision, and then either leaves or takes this step, on 15 sites a nm². It assumes a free way to where the path begins, which may be a ready hole in the layer, so the real chance may be orders of magnitude lower.", "collisions_per_site_and_s_at_10_Pa": [7000.0, 6400.0, 5900.0], "log10_chance_per_collision_if_the_way_in_is_free": {"rev-vdW-DF2": [0.0, -0.2, -0.4], "r²SCAN+rVV10": [0.0, -0.2, -0.5], "optB88-vdW": [0.0, -0.1, -0.3], "RPBE": [-15.9, -13.8, -12.3], "range": [15.9, 13.7, 12.0], "range_without_RPBE": [0.0, 0.1, 0.2]}}}, "in_rev-vdW-DF2": {"apart": {"AlCl3*": "Al to 2 Al and 1 Rh; Cl to 1 Al (×2)", "Cl*": "Cl to 1 Al and 2 Rh"}, "along_the_path": {"before": {"eV_against_the_top_on_the_structures_mesh": -0.38, "parting_Al1–Cl3_Å": 2.29, "bonded": "Al to 1 Al and 1 Rh; Cl to 1 Rh; Cl to 1 Al"}, "top": {"eV_against_the_top_on_the_structures_mesh": 0.0, "parting_Al1–Cl3_Å": 3.21, "bonded": "Al to 1 Al and 1 Rh; Cl to 1 Al and 1 Rh; Cl to 1 Al"}, "after": {"eV_against_the_top_on_the_structures_mesh": 0.0, "parting_Al1–Cl3_Å": 3.44, "bonded": "Al to 1 Al and 1 Rh; Cl to 1 Al and 1 Rh; Cl to 1 Al"}}, "at_the_top": {"bonds_to_the_slab_Å": {"Al1–Rh(s)": [2.39], "Al1–Al(s)": [3.03], "Cl3–Al(s)": [2.46], "Cl3–Rh(s)": [2.51], "Cl4–Al(s)": [2.51]}, "own_bonds_Å": {"Al1–Cl2": 2.1, "Al1–Cl4": 2.22}, "bader_charge_e": -0.18, "bader_charges_e": {"Al1": 2.06, "Cl2": -0.77, "Cl3": -0.64, "Cl4": -0.82}, "work_function_eV": {"the_layer_alone": 5.65, "with_it": 5.92}, "wavenumbers_cm-1": "33 68 78 97 107 118 136 157 213 228 399 537", "to_the_nearest_spectators_Å": ["Cl4–Cl(l) 3.14", "Al1–Cl(l) 3.39", "Cl3–Cl(l) 3.43"], "structure_Å": "Al1 0.00 0.00 2.06; Cl2 0.97 -0.05 3.93; Cl3 -0.93 -3.08 2.01; Cl4 -2.12 0.45 2.55; Al(s) -2.26 0.27 0.05; Rh(s) 0.32 0.25 -0.29; Al(s) -0.56 -4.62 0.13; Rh(s) -1.45 -2.16 -0.27; Cl(l) -4.72 -1.14 1.80; Cl(l) 2.45 -2.33 1.84; Cl(l) -0.76 -6.49 1.84"}}, "notes": ["Where a top lies below the reactants or the products, the barrier is only the rise to the higher of those.", "In RPBE the reactant lies above the free molecule at this structure, so barriers and rates from that state mean little there."], "doubts": ["The barrier to getting through the layer from the gas has no estimate here, and may be what limits this step.", "Some of these results are doubtful; see the notes after them."], "notes_on_the_results": {"doubts": ["In rev-vdW-DF2 1 of 6 starts of AlCl3* didn't stay as they were. The lowest of those bonded to a spectator, or changed or pushed off one, 0.22 eV below the given state, which may be short-lived.", "On PET-MAD 68 of 112 starts of AlCl3* on the clean face broke up, so it may split as it lands. Its state is only the lowest that stayed whole.", "On a rigid slab the saddle has no imaginary mode, so its lowest one is left out of the rates."]}, "run_times": ["a search for a fragment's layers with the learned potential PET-MAD (80 atoms): 2,173 s on 16 vCPUs (AMD EPYC).", "anneals by molecular dynamics, and relaxations with a learned potential, and not DFT (70 atoms): 98 s on one shared H100.", "relaxations with a learned potential, and not DFT (70 atoms): 1 s on one shared H100.", "rev-vdW-DF2 relaxation of a slab in our DFT code, 5 runs (70 atoms): 50 to 90 s each on 16 vCPUs (AMD EPYC, Intel Xeon).", "rev-vdW-DF2 single point on a slab in our DFT code, with a search for lower electronic states, 3 runs (70 to 74 atoms): 21 to 215 s each on 16 vCPUs (AMD EPYC).", "a search for a fragment's poses with the learned potential PET-MAD (68 atoms): 468 s on 16 vCPUs (AMD EPYC).", "a search for a step's saddles with the learned potential PET-MAD, 2 runs (68 to 74 atoms): 497 to 668 s each on 16 vCPUs (AMD EPYC, Intel Xeon).", "a search for a fragment's poses among spectators with the learned potential PET-MAD (74 atoms): 431 s on 16 vCPUs (Intel Xeon).", "rev-vdW-DF2 search for a saddle and its ends in our DFT code, with the learned potential PET-MAD choosing the steps (74 atoms): 404 s on 16 vCPUs (AMD EPYC).", "r²SCAN+rVV10 single point on a slab in our DFT code, with a search for lower electronic states, 2 runs (70 to 74 atoms): 107 to 125 s each on 16 vCPUs (AMD EPYC, Intel Xeon).", "optB88-vdW single point on a slab in our DFT code, with a search for lower electronic states, 2 runs (70 to 74 atoms): 41 to 48 s each on 16 vCPUs (AMD EPYC, Intel Xeon).", "RPBE single point on a slab in our DFT code, with a search for lower electronic states, 2 runs (70 to 74 atoms): 21 to 28 s each on 16 vCPUs (AMD EPYC).", "rev-vdW-DF2 force constants of an adsorbate by finite differences in our DFT code (74 atoms): 355 s on 16 vCPUs (Intel Xeon)."]}